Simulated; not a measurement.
{"formula": "Ba8In8O19", "space_group": "Cm", "property": "point defect", "of": {"defect": "interstitial H"}, "method": {"name": "DD-RSH-CAM supercell at one k-point, with the atoms held where r²SCAN left them after a search in PBEsol, and corrected for its size", "program": "VASP 6.6.1, with our DFT code for the band gap and the permittivities, and pydefect 0.10.1 for the correction", "known_error": "Hydrogen's levels were 0.13 eV from measured ones on average in eight semiconductors."}, "notes": ["Charges from +1 to −1 were calculated, in a supercell of 105 atoms whose images lie 12.3 Å apart. There, at one mean-value k-point, away from Γ, VASP relaxed twelve defect structures with PBEsol, and then, with r²SCAN, the best at each charge that the defect held. A relaxation stops, often at its first step in the second functional, once it is predicted to gain under 4 meV more in the first or 8 meV in the second, and that gain is counted. One that runs out of steps may have up to 50 meV left. The size correction (after Kumagai and Oba) uses a static permittivity of 13.6 to 19.7 by axis.", "VASP then ran DD-RSH-CAM on four of the defect's structures and on the perfect cell, with the atoms held. Those are the states that were stable in r²SCAN or might become so, and the hybrid hasn't tested any other charge. The valence-band top is the perfect cell's highest level, moved by r²SCAN's step from its k-point to the true top, and the gap of 3.4 eV is DD-RSH-CAM's by our DFT code. DD-RSH-CAM's share of exact exchange falls from 100% at short range to 23% at long range, which is the inverse of the crystal's electronic permittivity, and is half way between at 0.4 Å.", "Only its likeliest places were calculated, so a lower one may have been missed. Only the nearest neighbours are listed, so longer bonds may be left out.", "In our tests on nine oxides of Zn, Cd or main-group metals, DD-RSH-CAM's gap was always wider than the measured one, by 0.7 eV on average. So this gap may be too wide, and levels may lie nearer one edge or both than is given.", "The remaining notes are on the crystal's structure and ground state.", "The gap of an oxide of Zn, Cd, In or tetravalent Sn in r²SCAN is often half the real one."], "values": {"host_band_gap_eV": 3.41, "stable_charges": [1, -1], "transition_levels": [{"charges": "+1/-1", "above_valence_band_eV": 2.65, "below_conduction_band_eV": 0.76}]}, "structure": {"cell": {"a": 8.632, "b": 16.593, "c": 8.498, "beta": 91.66}, "sites": [["Ba", "4b", 0, 0.1372, 0], ["Ba", "4b", -0.0008, 0.36, 0.5024], ["Ba", "4b", 0.0183, 0.3614, 0.9884], ["Ba", "4b", 0.0235, 0.1454, 0.4871], ["In", "2a", 0.2398, 0, 0.7801], ["In", "2a", 0.3007, 0, 0.2261], ["In", "2a", 0.7503, 0, 0.3308], ["In", "2a", 0.8013, 0, 0.6852], ["In", "4b", 0.2585, 0.2526, 0.2419], ["In", "4b", 0.2576, 0.2527, 0.7441], ["O", "2a", 0.0053, 0, 0.8278], ["O", "2a", 0.365, 0, 0.9926], ["O", "2a", 0.5077, 0, 0.3554], ["O", "4b", 0.0074, 0.2412, 0.7469], ["O", "4b", 0.008, 0.2595, 0.2471], ["O", "4b", 0.2162, 0.1133, 0.2605], ["O", "4b", 0.2198, 0.3883, 0.7602], ["O", "4b", 0.2604, 0.2583, 0.4926], ["O", "4b", 0.2619, 0.243, 0.9933], ["O", "4b", 0.275, 0.1144, 0.702], ["O", "4b", 0.2832, 0.39, 0.2181]], "relaxed_in": "r²SCAN", "starting_structure": "a calculated one from the Materials Project"}, "ground_state": {"method": "r²SCAN", "program": "our DFT code", "energy_above_hull_meV_per_atom": 15, "magnetic_order": "none"}, "notes_on_the_results": {"notes": ["As the Fermi level rises through the gap, the defect's charge goes from +1 to −1. (+1/−1) lies 2.65 eV above the valence-band top and 0.76 eV below the conduction-band bottom. It takes more than one electron at once (negative U), and there the charge 0 lies 0.44 eV higher.", "Counting from the valence-band top, the study from r²SCAN's energies, in HSE06's gap of 2.5 eV, has (+1/−1) at 1.82 eV. That puts (+1/−1) 0.69 eV below HSE06's conduction-band bottom.", "At a charge of +1, it has 1 O at 0.98 Å, and one O atom has moved 0.8 Å towards it. At a charge of −1, it has 1 In at 1.97 Å."]}, "run_times": {"this_property": ["Our DFT code, r²SCAN DFPT permittivity and Born charges with their ground state (35 atoms, 32 k-points, further k-points of its own for the field's response): 84 s on 16 vCPUs (AMD EPYC).", "Our DFT code, RPA@r²SCAN dielectric matrix at one q-point with its ground state (35 atoms, 1 k-point, 2,538 empty bands, 100 eV screening cutoff): 79 s on 16 vCPUs (AMD EPYC).", "Our DFT code, DD-RSH-CAM single point (35 atoms, 3×3×3 k-mesh): 6.5 min on 32 vCPUs (AMD EPYC).", "Our DFT code, DD-RSH-CAM's screened stand-in single point with band energies (35 atoms, 3×3×3 k-mesh, bands at 3 k-points): 8.0 min on 32 vCPUs (AMD EPYC).", "Our DFT code, r²SCAN single point (35 atoms, 16 k-points): 36 s on 4 vCPUs (AMD EPYC).", "Our DFT code, HSE06 single point with band energies (35 atoms, 3×3×3 k-mesh, bands at 3 k-points): 5.3 min on 32 vCPUs (AMD EPYC).", "Our DFT code, r²SCAN single point with band energies (35 atoms, 32 k-points, bands at 4 k-points): 23 s on 16 vCPUs (AMD EPYC).", "Our DFT code, r²SCAN DFPT Γ-point phonons, permittivity and Born charges with their ground state (35 atoms, 32 k-points, further k-points of its own for the field's response): 4.5 min on 16 vCPUs (AMD EPYC).", "pydefect, finite-size charge corrections, 23 runs: 2 to 7 s each on 4 vCPUs (AMD EPYC), summing to 80 s.", "Its runs, timed or not, include those on the perfect crystal, and the semilocal search for the defect's structures."]}}